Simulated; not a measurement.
{"fragment": "CH3C", "formula": "C2H3", "face": "NiSi₂(111)", "about": "Part of a network of reactions for the thermal atomic layer deposition of NiSi2 on itself. The slab was cut from the crystal at rev-vdW-DF2's lattice (a = 5.437 Å), and is 10.9 Å thick, with its lowest 50% of atoms held and Si outermost. In rev-vdW-DF2 it had the lowest surface energy of 18 endings of 9 low-index faces that aren't polar, each in its smallest cell, at chemical potentials midway between those of the film's equilibria with its two neighbouring solids. In rev-vdW-DF2's tests of this slab with Cl, CO and an adatom, a finer k-mesh than the energies' moved an energy of adsorption by up to 0.02 eV (2.5%), a wider cell (where the site was the same) by 0.009 eV (1.1%), and more held layers by 0.01 eV (1.2%), where the percentages are of those energies' mean size.", "method": "Plane-wave PAW DFT. rev-vdW-DF2 made the structures and vibrations, from starts that learned potentials proposed, and r²SCAN+rVV10, optB88-vdW and RPBE are single points on those structures. optB88-vdW is close kin to rev-vdW-DF2, so their agreement shows little, and RPBE has no dispersion, so it binds large fragments too weakly. A star marks what is adsorbed. Each fragment is alone in its cell on a clean face, where a film that grows is crowded and rough. Energies are electronic, with no zero-point energy unless they say so. The slab is Ni36Si72, with its lowest 54 atoms held, in a cell of 1.15 nm² by 27.5 Å, with a dipole correction. Its k-mesh is 2×2 shifted for structures and 3×3 shifted for energies, which are extrapolated from a Gaussian smearing of 0.2 eV. Each energy had a search for lower electronic states. rev-vdW-DF2's also tested for a magnet, and the other methods have spin only where it found one. Free molecules and solids were relaxed in rev-vdW-DF2 too, in cells and meshes of their own, and each method has one cutoff for them and the slab. Atoms count as bonded within 1.22 times the sum of their covalent radii plus 0.1 Å, and hollows of different stacking aren't told apart. Wavenumbers are with the slab held still, so by the reduced mass the stretch of a bond to one of its atoms is too low, by up to about half where that atom is much the lighter.", "search": "The learned potential PET-MAD relaxed 40 starts, which were made by docking it at random sites. It then tried 16 changes to the lowest. Another learned potential relaxed 96 more starts. DFT relaxed 2 of the proposed structures.", "known_errors": ["Against 9 binding energies of H, O and small molecules on Ru, Rh and Ir, derived from measurements, the mean absolute error was 0.33 eV (29% of the mean size) in rev-vdW-DF2, 0.49 (43%) in r²SCAN+rVV10, 0.33 (29%) in optB88-vdW and 0.29 (25%) in RPBE. In rev-vdW-DF2, all of them were too strong. RPBE's error is mostly that of NH₃ and two alkanes, which it binds too weakly or not at all. In rev-vdW-DF2, 7 differences between them of over 0.2 eV (0.61 on average) were 25% off, and 100% had the right sign. So rev-vdW-DF2 missed our pass mark (0.2 eV and 25%, with differences under 50% off and 85% right in sign). Trends between faces are barely tested. No measured case had a halogen, a precursor or a large ligand, or was on Mo or a compound.", "A random 75 early fragments were searched again, about three times as hard and from another seed. In rev-vdW-DF2 that found a state over 0.1 eV lower (3% of a mean formation energy) in 6 of them, by at most 0.8 eV. The larger ones among them had had about 50 to 65 starts on PET-MAD, where later ones have 112."], "formation_energy_eV": {"reaction": "2 CH4(g) → CH3C* + 2.5 H2(g)", "rev-vdW-DF2": 2.52, "r²SCAN+rVV10": 2.86, "optB88-vdW": 2.45, "RPBE": 3.09, "range": "0.64 eV, 23% of their mean size (0.41 eV without RPBE)", "signs": "agree"}, "in_rev-vdW-DF2": {"bonded": "C to 1 Ni and 2 Si", "bonds_to_the_slab_Å": {"C1–Si(s)": [1.91, 1.91], "C1–Ni(s)": [2.1]}, "own_bonds_Å": {"C1–C2": 1.52, "C2–H3": 1.1, "C2–H4": 1.1, "C2–H5": 1.1}, "bader_charge_e": -1.37, "bader_charges_e": {"C1": -1.43, "C2": 0.04, "H3": 0.0, "H4": 0.01, "H5": 0.0}, "work_function_eV": {"clean": 4.74, "with_it": 4.59}, "d_band_centre_of_the_bonded_atoms_when_clean_eV": -2.67, "largest_move_of_a_slab_atom_Å": 0.38, "wavenumbers_cm-1": "140 173 222 341 382 533 981 1029 1046 1349 1421 1425 2907 2960 2971", "structure_Å": "C1 0.00 0.00 1.08; C2 0.66 -0.38 2.39; H3 1.65 0.08 2.52; H4 0.03 -0.01 3.22; H5 0.77 -1.47 2.52; Ni(s) 0.70 -0.41 -0.86; Si(s) 0.37 1.67 0.22; Si(s) -1.26 -1.16 0.22"}, "run_times": ["a search for a fragment's poses with the learned potential PET-MAD (113 atoms): 195 s on 16 vCPUs (AMD EPYC).", "relaxations with a learned potential, and not DFT (113 atoms): 10 s on one shared H100.", "rev-vdW-DF2 relaxation of a slab, 3 runs (108 to 113 atoms): 33 to 270 s each on 16 vCPUs (AMD EPYC).", "rev-vdW-DF2 single point on a slab, with a search for lower electronic states, 3 runs (108 to 113 atoms): 26 to 452 s each on 16 vCPUs (AMD EPYC).", "r²SCAN+rVV10 single point on a slab, with a search for lower electronic states, 2 runs (108 to 113 atoms): 128 to 158 s each on 16 vCPUs (AMD EPYC).", "optB88-vdW single point on a slab, with a search for lower electronic states, 2 runs (108 to 113 atoms): 47 to 50 s each on 16 vCPUs (AMD EPYC).", "RPBE single point on a slab, with a search for lower electronic states, 2 runs (108 to 113 atoms): 45 to 58 s each on 16 vCPUs (AMD EPYC).", "rev-vdW-DF2 force constants of an adsorbate by finite differences in the DFT code (113 atoms): 725 s on 16 vCPUs (AMD EPYC)."]}